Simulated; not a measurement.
{"fragment": "HCOO", "formula": "CHO2", "covered_by": "acac*, 3 in the cell, or 1.9 a nm²", "abbreviations": {"acac": "acetylacetonate, C5H7O2"}, "face": "Ir(111)", "about": "Part of a network of reactions for the thermal atomic layer deposition of Ir on itself. The slab was cut from the crystal at rev-vdW-DF2's lattice (a = 3.859 Å), and is 11.1 Å thick, with its lowest 67% of atoms held. In rev-vdW-DF2's tests of this slab with Cl, CO and an adatom, a finer k-mesh than the energies' moved an energy of adsorption by up to 0.02 eV (1.0%), a wider cell (where the site was the same) by 0.05 eV (2.3%), and more held layers by 0.06 eV (2.9%), where the percentages are of those energies' mean size.", "method": "Plane-wave PAW DFT in our DFT code. rev-vdW-DF2 made the structures and vibrations, from starts that learned potentials proposed, and r²SCAN+rVV10, optB88-vdW and RPBE are single points on those structures. optB88-vdW is close kin to rev-vdW-DF2, so their agreement shows little. RPBE has no dispersion, so it binds large fragments too weakly, to the slab and to each other. A star marks what is adsorbed. Energies are electronic, with no zero-point energy unless they say so. PET-MAD ran with D3 dispersion. The slab is Ir150, with its lowest 100 atoms held, in a cell of 1.61 nm² by 30 Å, with a dipole correction. Its k-mesh is 2×2 shifted for structures and 3×3 shifted for energies, which are extrapolated from a Gaussian smearing of 0.2 eV. Each energy had a search for lower electronic states. rev-vdW-DF2's also tested for a magnet, and the other methods have spin only where it found one. In a bond or a structure the slab's atoms are marked (s) and the layer's (l), and z is from the slab's highest atom under the layer alone. Atoms count as bonded within 1.22 times the sum of their covalent radii plus 0.1 Å, and hollows of different stacking aren't told apart. Wavenumbers are with the slab held still, so by the reduced mass the stretch of a bond to one of its atoms is too low, by up to about half where that atom is much the lighter. The layer is held still too, so the stretch of a heavy atom's bond to one of its light atoms can be several times too low. The layer's copies are spectators, and whatever the equation names is added to them. Every structure has that same count, which stay whole on the slab but are arranged anew, and its energy is taken against the layer alone, as its own search arranged it, which needn't be the lowest way. What is added can squeeze the spectators into the rest of a small cell, which can cost more than on a wide face at this coverage. Only a metal atom that is added, bare or in a complex, may bond to spectators, and not if one of its ligands is their like. Any other bond to one counts as another species, and so as another step. Whether such a layer would form, or last at a process's temperature, isn't tested here.", "the_layer_alone_in_rev-vdW-DF2": {"copies_by_their_bonds": {"C to 1 Ir (×2); O to 1 Ir (×2)": 3}}, "known_errors": ["Against 9 binding energies of H, O and small molecules on Ru, Rh and Ir, derived from measurements, the mean absolute error was 0.33 eV (29% of the mean size) in rev-vdW-DF2, 0.49 (43%) in r²SCAN+rVV10, 0.33 (29%) in optB88-vdW and 0.29 (25%) in RPBE. In rev-vdW-DF2, all of them were too strong. RPBE's error is mostly that of NH₃ and two alkanes, which it binds too weakly or not at all. In rev-vdW-DF2, 7 differences between them of over 0.2 eV (0.61 on average) were 25% off, and 100% had the right sign. So rev-vdW-DF2 missed our pass mark (0.2 eV and 25%, with differences under 50% off and 85% right in sign). Trends between faces are barely tested. No measured case had a halogen, a precursor or a large ligand, or was on Mo or a compound.", "That check is of clean faces. Among spectators only two values were checked, water's binding among O on Ru and CO's barrier to burning among O on Rh (with 0.44 of a layer, against the measured 0.5), and the mean absolute error was 0.18 eV (20% of the mean size) in rev-vdW-DF2, 0.33 (37%) in r²SCAN+rVV10, 0.18 (21%) in optB88-vdW and 0.27 (30%) in RPBE. These are too few for a pass.", "A lower arrangement may exist. A fragment that is no step's reactant has seldom had such a start.", "Of 161 random states and tops on covered faces, a search twice as long from another seed found one lower by over 0.1 eV for 29 (18%), by 1.12 eV at most, and only a higher one for 25. It found one for 1 of the 2 that had none.", "In 14 random cases with no spin in the narrower cells, VASP's r²SCAN+rVV10 gave the saddles' heights over their two ends within 0.008 eV of this program's on average (1.0% of their mean size), and 0.04 eV at worst."], "search": "The learned potential PET-MAD relaxed 69 starts, and then 32 changes to the lowest. Some were set aside, as it bonded to a spectator (1 start). Another learned potential relaxed the lowest again. DFT relaxed 3 of the proposed structures.", "reaction": "2 H2O(g) + CH4(g) → HCOO* + 3.5 H2(g)", "its_energy_eV": {"covered": {"rev-vdW-DF2": 1.02, "r²SCAN+rVV10": 1.03, "optB88-vdW": 0.87, "RPBE": 2.1, "range": "1.23 eV, 98% of their mean size (0.16 eV without RPBE)", "signs": "agree"}, "clean": {"rev-vdW-DF2": 1.11, "r²SCAN+rVV10": 1.13, "optB88-vdW": 0.99, "RPBE": 2.03}}, "rise_from_the_clean_face_eV": {"rev-vdW-DF2": -0.08, "r²SCAN+rVV10": -0.1, "optB88-vdW": -0.12, "RPBE": 0.07, "range": "0.19 eV, of values near zero (0.04 eV without RPBE)", "signs": "differ, but only by RPBE's"}, "in_rev-vdW-DF2": {"bonded": "O to 1 Ir (×2)", "bonded_on_the_clean_face": "O to 1 Ir (×2)", "bonds_to_the_slab_Å": {"O1–Ir(s)": [2.12], "O4–Ir(s)": [2.12]}, "own_bonds_Å": {"O1–C2": 1.26, "C2–H3": 1.11, "C2–O4": 1.27}, "bader_charge_e": -0.52, "bader_charges_e": {"O1": -1.08, "C2": 1.58, "H3": 0.06, "O4": -1.08}, "work_function_eV": {"the_layer_alone": 4.07, "with_it": 3.96}, "wavenumbers_cm-1": "117 145 175 314 355 361 753 941 1287 1329 1501 2946", "to_the_nearest_spectators_Å": ["O4–H(l) 2.75", "C2–O(l) 2.87", "O4–H(l) 3.38"], "structure_Å": "O1 0.00 0.00 2.07; C2 1.14 0.01 2.60; H3 1.15 -0.03 3.71; O4 2.29 0.07 2.06; Ir(s) -0.26 0.06 -0.04; Ir(s) 2.48 0.05 -0.05; H(l) 3.94 -1.39 3.69; O(l) 1.58 -2.73 1.87; H(l) 2.63 3.32 2.90"}, "notes": ["Some of the clean face's values are from a cell of another width."], "run_times": ["a search for a fragment's layers with the learned potential PET-MAD (276 atoms): 7,503 s on 16 vCPUs (AMD EPYC).", "anneals by molecular dynamics, and relaxations with a learned potential, and not DFT (192 atoms): 112 s on one shared H100.", "relaxations with a learned potential, and not DFT, 2 runs (192 to 196 atoms): 2 to 3 s each on one shared H100.", "rev-vdW-DF2 relaxation of a slab in our DFT code, 7 runs (192 to 196 atoms): 478 to 902 s each on 16 vCPUs (AMD EPYC, Intel Xeon).", "a run of our DFT code that needed more memory, 3 runs (192 to 196 atoms): 248 to 340 s each on 16 vCPUs (AMD EPYC).", "rev-vdW-DF2 single point on a slab in our DFT code, with a search for lower electronic states, 3 runs (192 to 196 atoms): 755 to 1,554 s each on 32 vCPUs (AMD EPYC).", "a search for a fragment's poses with the learned potential PET-MAD (154 atoms): 1,122 s on 16 vCPUs (Intel Xeon).", "a search for a fragment's poses among spectators with the learned potential PET-MAD (196 atoms): 977 s on 16 vCPUs (AMD EPYC).", "r²SCAN+rVV10 single point on a slab in our DFT code, with a search for lower electronic states, 2 runs (192 to 196 atoms): 866 to 957 s each on 16 vCPUs (AMD EPYC).", "optB88-vdW single point on a slab in our DFT code, with a search for lower electronic states, 2 runs (192 to 196 atoms): 298 to 366 s each on 16 vCPUs (AMD EPYC).", "RPBE single point on a slab in our DFT code, with a search for lower electronic states, 2 runs (192 to 196 atoms): 184 to 283 s each on 16 vCPUs (AMD EPYC).", "rev-vdW-DF2 single point on a slab in our DFT code, with a search for lower electronic states (192 atoms): 160 s on 16 vCPUs (AMD EPYC).", "rev-vdW-DF2 force constants of an adsorbate by finite differences in our DFT code (196 atoms): 2,655 s on 16 vCPUs (Intel Xeon)."]}